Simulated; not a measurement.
{"property": "core-level binding energies and their shifts (XPS)", "surface": "bare Mo(110)", "species": "What this step leaves on the surface.", "step": "Dissociative adsorption, on bare Mo(110): SiH₂Cl₂ dissociates at its bond to Cl", "equation": "SiH₂Cl₂ → SiH₂Cl* + Cl*", "notation": "A star marks what is bound to the surface.", "molecules": ["SiH₂Cl₂, dichlorosilane (DCS)"], "structure_from": "r²SCAN+rVV10 in our DFT code relaxed it, after a search with a learned potential. In that functional the step's energy is -3.90 eV, where a negative one is downhill. That doesn't show that the step occurs, and the product may have lower forms.", "series": ["Core levels after a step on several surfaces: SiH₂Cl₂ dissociates at its bond to Cl, changing the surface", "Core levels after a step on bare Mo(110): a precursor of Si dissociates at its bond to Cl, changing the rest of the precursor", "Core levels after a step on bare Mo(110): SiH₂Cl₂ loses one Cl after another, the first as it arrives from the gas, changing the number of ligands already lost"], "slab": "The slab was cut from the bulk crystal, with 4 atomic layers. The lowest 2 are held at the bulk's places. Here its cell has 64 Mo, Si, 2 H and 2 Cl in all, on 1.12 nm², which makes 0.89 of the added species per nm².", "definition": "A binding energy is the energy that takes one electron out of that atom's core shell, with the other electrons relaxed and the nuclei held, as in the main line of an X-ray photoelectron spectrum (XPS). It counts from the Fermi level. For a shift from a gas, the clean face's work function is added. A shift is this line less the other, so that a positive one is a higher binding energy. Its initial-state part is the change in the depth of the shell's Kohn–Sham level without a hole, and its final-state part is the rest, which is negative where the hole is better screened. Satellites, multiplets and vibrations are left out.", "method": "Plane-wave PAW DFT in VASP 6.6.1, in r²SCAN, RPBE and PBEsol, all on that one structure, with a cutoff of 450 eV, real-space projectors, Gaussian smearing of 0.15 eV, a Γ-centred 3×3 mesh, and the Coulomb kernel cut off across the vacuum. The PAW files are Mo_sv, Si_GW, H and Cl_GW. Each energy is the difference of two self-consistent total energies, with and without the hole (ΔSCF). The hole is spherical and has no spin, and the rest of the core is frozen. The runs have no spin. The electron goes to the Fermi level. Our own classical correction, for a charge and its mirror image with the calculated dipole, takes out the repulsion of the hole's periodic images. Charges are Bader's, from critic2, and count the hole's own. They're only a rough guide to a shift, since a hole makes its atom's basin swell, and the border between two atoms of one element moves easily. So a species' gain of Bader electrons overstates what the hole draws from the slab, most of all where its atom is bonded to the surface. A bond here is a distance within about 0.4 Å of the sum of two covalent radii. For H that is 0.3 Å, so a line's fragment may be named without an H that bridges to the surface.", "scale": "The calculation gives only differences, so each functional is made to match one measured line of each element, which no shift depends on: Si 2p3/2 at 107.1 eV in SiH4 gas (our estimate from the 107.3 eV that Ozaki et al., 2016 give for Si 2p, which we take for the doublet's centre); Cl 2p3/2 at 207.39 eV in HCl gas (as given by Beach, 1985); Mo 3d5/2 at 227.9 eV from the Fermi level in molybdenum (as given by the X-Ray Data Booklet).", "known_errors": "Our lab check was on faces of metals, clean and with atoms or small molecules. r²SCAN missed 19 measured shifts of the substrate's own top atoms by 0.07 eV on average, or 20% of their mean size (RPBE by 0.06 eV and PBEsol by 0.06 eV), and by 0.1 at most, and had the right sign in 15 of the 15 of 0.2 eV or more. It missed 34 binding energies by 0.20 eV on average, or 0.05% (RPBE by 0.26 eV and PBEsol by 0.27 eV), and by 0.7 at most. In a change of those from one species or surface to another it missed by 0.29 eV, or 23% of the changes' mean size. That met our own marks. It had no case like this one, with such a species on this sort of substrate, so these values' errors may be larger. On the molecules by which we chose the PAW files, r²SCAN's shifts differed on average from those of all-electron PySCF, whose whole core relaxes, by 0.18 eV for Si (7%; 6 molecules; 0.11 eV in the final-state part alone), 0.09 eV for Cl (3%; 7 molecules; 0.03 eV in the final-state part alone) and 0.17 eV for Mo (3%; 4 molecules; 0.04 eV in the final-state part alone). In tests on Al, Cu or Ru, a line moved by 0.02 eV on average and 0.07 at most with the holes twice as far apart, at the same coverage (6 holes, in PBEsol); by 0.01 eV on average and 0.02 at most with a finer k-mesh (6 holes, in PBEsol); by 0.04 eV on average and 0.14 at most with a cutoff of 600 eV and exact projectors (6 holes, in r²SCAN). At the top of a tall species the holes' distance moved one by 0.11 eV. No thicker slab of a metal was tested. No shift of a surface species from a free molecule was checked against measurements, and such a one also has the error of the face's vacuum level. The lines are for this coverage, and include the field of the species in the other cells. In three PBEsol tests outside metals, a quarter of the coverage moved a line by 0.14 to 0.37 eV, or 14 to 27% of the species' change to the vacuum level. A line also depends on its structure: bonds 0.02 Å shorter moved one molecule's Hf 4f by 0.22 eV.", "substrate": {"about": "Its own lines are of a hole in a supercell of 64 atoms of the bulk crystal, at the slab's calculated lattice. The scales' crystals have lattices of their own, so even a pure metal's line can differ a little from the one that sets its scale.", "binding_energy_eV": {"Mo 3d5/2": {"r²SCAN": 227.9, "RPBE": 227.9, "PBEsol": 227.9}}, "clean_face's_work_function_eV": {"r²SCAN": 4.63, "RPBE": 4.45, "PBEsol": 4.74}, "work_function_with_the_species_in_r²SCAN_eV": 4.73}, "lines": [{"line": "Si 2p3/2", "atom": "Si1", "which_is": "Si in ClH2Si, bonded to 2 H and Cl, and to 3 Mo of the surface", "atoms_like_it_with_itself": 1, "bond_lengths_ang": {"H": [1.72, 1.72], "Cl": [2.06], "surface Mo": [2.5, 2.5, 2.56]}, "height_over_the_clean_face's_outermost_heavy_atom_ang": 1.9, "binding_energy_eV": {"r²SCAN": 100.36, "RPBE": 100.36, "PBEsol": 100.41}, "shifts": [{"from": "free SiH2Cl2's Si bonded to 2 H and 2 Cl", "eV": {"r²SCAN": -3.86, "RPBE": -3.89, "PBEsol": -3.59}, "initial-state_part_in_r²SCAN_eV": -0.34, "final-state_part_in_r²SCAN_eV": -3.52}], "in_r²SCAN": {"bader_charge_without_and_with_the_hole_e": [1.22, 0.32], "species'_gain_of_bader_electrons_with_the_hole": 1.1, "correction_for_the_hole's_images_already_included_eV": 0.0}}, {"line": "Cl 2p3/2", "atom": "Cl2", "which_is": "Cl, bonded to 3 Mo of the surface", "atoms_like_it_with_itself": 1, "bond_lengths_ang": {"surface Mo": [2.51, 2.57, 2.57]}, "height_over_the_clean_face's_outermost_heavy_atom_ang": 2.0, "binding_energy_eV": {"r²SCAN": 199.4, "RPBE": 199.42, "PBEsol": 199.45}, "shifts": [{"from": "free SiH2Cl2's Cl bonded to Si", "eV": {"r²SCAN": -2.42, "RPBE": -2.52, "PBEsol": -2.26}, "initial-state_part_in_r²SCAN_eV": 0.98, "final-state_part_in_r²SCAN_eV": -3.4}], "in_r²SCAN": {"bader_charge_without_and_with_the_hole_e": [-0.64, -0.11], "species'_gain_of_bader_electrons_with_the_hole": 0.52, "correction_for_the_hole's_images_already_included_eV": 0.0}}, {"line": "Cl 2p3/2", "atom": "Cl3", "which_is": "Cl in ClH2Si, bonded to Si", "atoms_like_it_with_itself": 1, "bond_lengths_ang": {"Si": [2.06]}, "height_over_the_clean_face's_outermost_heavy_atom_ang": 4.0, "binding_energy_eV": {"r²SCAN": 199.3, "RPBE": 199.31, "PBEsol": 199.28}, "shifts": [{"from": "free SiH2Cl2's Cl bonded to Si", "eV": {"r²SCAN": -2.52, "RPBE": -2.62, "PBEsol": -2.44}, "initial-state_part_in_r²SCAN_eV": -0.07, "final-state_part_in_r²SCAN_eV": -2.45}], "in_r²SCAN": {"bader_charge_without_and_with_the_hole_e": [-0.74, -0.06], "species'_gain_of_bader_electrons_with_the_hole": 0.7, "correction_for_the_hole's_images_already_included_eV": -0.1}}, {"line": "Mo 3d5/2", "atom": "Mo4", "which_is": "surface Mo bonded to H and 10 Mo, and to Si of the species", "atoms_like_it_with_itself": 2, "bond_lengths_ang": {"H": [1.85], "Mo": "2.70 to 3.18", "species Si": [2.5]}, "height_over_the_clean_face's_outermost_heavy_atom_ang": 0.0, "binding_energy_eV": {"r²SCAN": 227.68, "RPBE": 227.68, "PBEsol": 227.67}, "shifts": [{"from": "the substrate's own line", "eV": {"r²SCAN": -0.21, "RPBE": -0.22, "PBEsol": -0.23}, "initial-state_part_in_r²SCAN_eV": -0.18, "final-state_part_in_r²SCAN_eV": -0.03}], "in_r²SCAN": {"bader_charge_without_and_with_the_hole_e": [0.12, -0.36], "correction_for_the_hole's_images_already_included_eV": 0.0}}, {"line": "Mo 3d5/2", "atom": "Mo5", "which_is": "surface Mo bonded to 10 Mo, and to Si of the species", "atoms_like_it_with_itself": 1, "bond_lengths_ang": {"Mo": "2.69 to 3.17", "species Si": [2.56]}, "height_over_the_clean_face's_outermost_heavy_atom_ang": 0.1, "binding_energy_eV": {"r²SCAN": 227.66, "RPBE": 227.65, "PBEsol": 227.64}, "shifts": [{"from": "the substrate's own line", "eV": {"r²SCAN": -0.23, "RPBE": -0.25, "PBEsol": -0.25}, "initial-state_part_in_r²SCAN_eV": -0.14, "final-state_part_in_r²SCAN_eV": -0.09}], "in_r²SCAN": {"bader_charge_without_and_with_the_hole_e": [0.08, -0.39], "correction_for_the_hole's_images_already_included_eV": 0.0}}, {"line": "Mo 3d5/2", "atom": "Mo6", "which_is": "surface Mo bonded to 10 Mo, and to Cl of the species", "atoms_like_it_with_itself": 3, "bond_lengths_ang": {"Mo": "2.67 to 3.15", "species Cl": [2.57]}, "height_over_the_clean_face's_outermost_heavy_atom_ang": 0.0, "binding_energy_eV": {"r²SCAN": 227.76, "RPBE": 227.74, "PBEsol": 227.75}, "shifts": [{"from": "the substrate's own line", "eV": {"r²SCAN": -0.13, "RPBE": -0.16, "PBEsol": -0.15}, "initial-state_part_in_r²SCAN_eV": 0.02, "final-state_part_in_r²SCAN_eV": -0.15}], "in_r²SCAN": {"bader_charge_without_and_with_the_hole_e": [0.11, -0.31], "range_of_the_like_atoms'_initial-state_shifts_from_this_one_eV": [0.0, 0.09], "correction_for_the_hole's_images_already_included_eV": 0.0}}], "agreement_of_the_functionals": {"shifts_whose_sign_they_agree_on": 6, "shifts_whose_sign_they_disagree_on": 0, "their_mean_span": "0.13 eV, or 9% of the shifts' mean size"}, "clean_face's_top_atoms'_binding_energies_in_r²SCAN_eV": ["Mo bonded to 10 Mo, 0.0 Å deep: 227.71", "Mo bonded to 14 Mo, 2.1 Å deep: 228.03"], "structure": {"about": "In Å, with z along the outward normal. The atoms with lines are numbered, and the rest of the species and the slab's nearest atoms follow.", "cell_ang": [[10.891, 0.0, 0.0], [-3.63, 10.268, 0.0], [0.0, 0.0, 21.0]], "atoms": ["Si1 0.00 0.00 0.00", "Cl2 -3.48 2.46 0.04", "Cl3 0.05 -0.04 2.06", "Mo4 -1.31 -1.02 -1.86", "Mo5 1.46 -1.03 -1.83", "Mo6 -4.94 1.56 -1.87", "H -1.61 -0.58 -0.10", "H 0.01 1.72 -0.10", "Mo 0.52 1.58 -1.86", "Mo -2.18 1.54 -1.90", "Mo -3.12 4.14 -1.87", "Mo -4.01 2.84 -4.03", "Mo -7.62 1.55 -1.91", "Mo 2.33 -3.58 -1.90", "Mo 4.15 -1.00 -1.90", "Mo -5.85 0.26 -4.07", "Mo 0.52 -2.30 -4.04", "Mo 2.34 0.28 -4.04", "Mo -2.21 -2.31 -4.07", "Mo -0.37 0.26 -4.07", "Mo -4.04 -1.02 -1.92", "Mo -0.37 -3.60 -1.91", "Mo -5.90 4.17 -1.90", "Mo 3.24 -6.12 -1.92", "Mo -6.73 2.83 -4.03", "Mo 3.24 -2.29 -4.04", "Mo -3.11 0.27 -4.02", "Mo -3.11 -3.58 -1.91"]}, "run_times": ["the ground state of a slab in VASP, in PBEsol and then RPBE and then r²SCAN (69 atoms): 1,846 s on 16 vCPUs (AMD EPYC).", "a core hole of a slab in VASP, in PBEsol and then RPBE and then r²SCAN, 6 runs (69 atoms): 1,870 to 6,039 s each on 16 vCPUs (AMD EPYC, Intel Xeon)."]}